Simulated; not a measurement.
{"formula": "BaSrLaBiO6", "space_group": "P-1", "property": "refractive index and optical absorption", "method": {"name": "r²SCAN by independent particles, moved to HSE06's gap, without excitons, local fields, phonons or spin–orbit coupling", "program": "dft", "known_error": "In our tests on 54 crystals with direct gaps over 1.2 eV, it missed the refractive index measured below the gap by 3% on average, while Abbe numbers were about a quarter too high, and absorption near the edge was often only half the measured."}, "notes": ["If p, d or f levels of Bi form a band edge, spin–orbit coupling mixes them, which can brighten a weak or forbidden transition, though not one that parity forbids. r²SCAN misplaces the f levels of La, so the transitions from or to them are unreliable.", "The onsets share the error of HSE06's gap. In our tests on 150 semiconductors to which it gave 1 to 4 eV, HSE06 missed the measured gap by 0.3 eV on average, and was up to about 1 eV too narrow in ionic ones.", "The remaining notes are on the crystal's structure and ground state.", "The gap in r²SCAN is typically 20 to 30% too narrow, by our tests."], "caution": "The crystal's structure or ground state is in some doubt; see the notes after the results.", "values": {"refractive_index_at_long_wavelengths": 2.01, "electronic_permittivity": 4.05, "refractive_index_at_589_nm": 2.07, "refractive_index_at_589_nm_by_polarisation": {"at 12° from c": 2.06, "at 33° from b": 2.07, "at 34° from a": 2.08}, "birefringence_at_long_wavelengths": 0.02, "birefringence_at_589_nm": 0.021, "abbe_number": 24, "onset_of_direct_absorption_at_1_per_μm_eV": 4.0, "onset_above_band_gap_eV": 0.49, "onset_of_direct_absorption_at_10_per_μm_eV": 4.25, "direct_absorption_at_589_nm_per_μm": 0, "efficiency_of_an_ideal_solar_cell_0.5_μm_thick_by_direct_absorption_percent": 0.0}, "structure": {"cell": {"a": 6.12, "b": 6.2, "c": 8.705, "alpha": 90.3, "beta": 90.54, "gamma": 89.92}, "sites": [["Ba", "2i", 0.0079, 0.5333, 0.75], ["Sr", "2i", 0.4875, 0.0401, 0.7519], ["La", "1a", 0, 0, 0], ["La", "1h", 0.5, 0.5, 0.5], ["Bi", "1b", 0, 0, 0.5], ["Bi", "1e", 0.5, 0.5, 0], ["O", "2i", 0.1003, 0.0134, 0.2669], ["O", "2i", 0.1987, 0.2705, 0.547], ["O", "2i", 0.2244, 0.303, 0.9627], ["O", "2i", 0.2728, 0.8033, 0.5547], ["O", "2i", 0.3138, 0.7807, 0.947], ["O", "2i", 0.4237, 0.5462, 0.234]], "relaxed_in": "r²SCAN", "starting_structure": "a calculated one from the Materials Project"}, "ground_state": {"method": "r²SCAN", "program": "dft", "energy_above_hull_meV_per_atom": 11, "magnetic_order": "none"}, "notes_on_the_results": {"notes": ["Every transition is moved up by 1.05 eV, which makes the least direct gap 3.79 eV, as in HSE06. The band gap in HSE06 is 3.51 eV, and without phonons nothing is absorbed between the two.", "The transition across r²SCAN's least direct gap, at Γ, is forbidden or nearly so: its Kane energy 2|p|²/m is under 0.01 eV. The first transition at that point whose mean Kane energy is 1 eV or more lies 0.64 eV higher.", "The polarisations' onsets lie close together: their spread, from where one reaches 1 per μm to where all do, is 0.03 eV.", "Up to 11 eV, the mean ε₂, smoothed, has peaks of 4.0 at 4.8 eV and 7.1 at 7.9 eV.", "The remaining notes are on the crystal's structure and ground state.", "Learned potentials relaxed some other structures of this formula and put them higher, and DFT didn't calculate them, so one may still be lower."]}, "run_times": {"this_property": ["HSE06 single point with band energies (20 atoms, 36 k-points, bands at 9 k-points): 51 s on 16 vCPUs (AMD EPYC).", "r²SCAN single point with independent-particle optics, 2 runs (20 atoms, 60 k-points): 21 s (1 k-point for the optics, 78 empty bands) and 4.5 min (112 empty bands) on 16 vCPUs (AMD EPYC).", "Together these used 91 vCPU-minutes."]}}